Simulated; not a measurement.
{"formula": "Sr2NiH6", "space_group": "Cmce", "property": "refractive index and optical absorption", "method": {"name": "r²SCAN by independent particles, moved to HSE06's gap, without excitons, local fields, phonons or spin–orbit coupling", "program": "dft"}, "notes": ["The onsets share the error of HSE06's gap. In our tests on eight compounds of Cr, Fe, Co or Ni without moments, HSE06's gap was always wider than the measured one, by 0.5 to 2.3 eV, about as much as it lay above plain r²SCAN's.", "Coordinates of k are in the reciprocal axes of the conventional cell."], "caution": "Some of these results are doubtful; see the notes after them.", "structure": {"cell": {"a": 13.841, "b": 5.401, "c": 5.401}, "sites": [["Sr", "8d", 0.3568, 0, 0], ["Ni", "4a", 0, 0, 0], ["H", "8d", 0.1102, 0, 0], ["H", "8e", 0.25, 0.2507, 0.25], ["H", "8f", 0, 0.2065, 0.2068]], "relaxed_in": "r²SCAN", "starting_structure": "a guess, made by putting other elements into another crystal's structure, and relaxing or resizing it with learned potentials"}, "values": {"refractive_index_at_long_wavelengths": 2.54, "electronic_permittivity": 6.48, "refractive_index_at_589_nm": 3.46, "refractive_index_at_589_nm_by_polarisation": {"along a": 2.14, "along b": 3.96, "along c": 3.96}, "birefringence_at_long_wavelengths": 0.701, "birefringence_at_589_nm": 1.822, "abbe_number": null, "onset_of_direct_absorption_at_1_per_μm_eV": 2.34, "onset_above_band_gap_eV": 0.05, "onset_of_direct_absorption_at_10_per_μm_eV": 2.36, "direct_absorption_at_589_nm_per_μm": 0, "efficiency_of_an_ideal_solar_cell_0.5_μm_thick_by_direct_absorption_percent": 15.3}, "ground_state": {"method": "r²SCAN", "program": "dft", "energy_above_hull_meV_per_atom": 0, "magnetic_order": "none"}, "notes_on_the_results": {"notes": ["The shift to HSE06's gap, of 1.30 eV, is probably set by d or f levels. It would then be false for the other transitions, and this spectrum far from the real one.", "Every transition is moved up by 1.30 eV, which makes the least direct gap 2.34 eV, as in HSE06. The band gap in HSE06 is 2.29 eV, and without phonons nothing is absorbed between the two.", "The transition across r²SCAN's least direct gap, at a point near k = (0.96, 0, 0.44), is weak: its Kane energy 2|p|²/m is 0.99 eV, as a mean over polarisations (0.00 along a, 0.00 along b and 3.0 along c). The first transition at that point whose mean Kane energy is 1 eV or more lies 0.16 eV higher. But absorption is strong just above that gap, so the transition across the least direct gap doesn't describe the edge.", "Some polarisation reaches 1 per μm at 2.34 eV, and at 3.70 eV all of them do, a spread of 1.36 eV. By axis, it is first reached at 3.70 eV along a, 2.34 eV along b and 2.34 eV along c.", "Up to 9 eV, the mean ε₂, smoothed by 0.1 eV, has peaks of 24 at 2.6 eV, 2.2 at 5.0 eV, 4.2 at 6.5 eV and 4.3 at 7.2 eV.", "The mean index rises by 1.6953 from 656 to 486 nm, for an Abbe number of 1.5, which doesn't count, since the crystal absorbs at or near those wavelengths.", "Sunlight (AM1.5G) offers 9.1 mA/cm² above the band gap of 2.29 eV, of which a film 500 nm thick on a mirror, with no reflection at its front, absorbs 8.4. With only the radiative loss of a perfect absorber with that gap, a film's efficiency would be 15.3%. That is as uncertain as the absorption near the edge.", "The shift exceeds the gap that it corrects, so the strength of the absorption near the edge is uncertain.", "The remaining notes are on the crystal's structure and ground state.", "At its size, the gap in r²SCAN is typically 20 to 40% too narrow, by our tests, and can be under half the real one."], "on_the_method": {"known_error": "In our test on pyrite, in which so large a shift was set by d levels, this method put the edge of absorption over 1 eV too high."}}, "run_times": {"this_property": ["HSE06 single point with band energies (18 atoms, 72 k-points, bands at 8 k-points): 24 s on 16 vCPUs (AMD EPYC).", "r²SCAN single point with independent-particle optics (18 atoms, 96 k-points, 48-point k-mesh for the optics, 122 bands, k·p interpolation between the k-points): 51 s on 4 vCPUs (AMD EPYC).", "r²SCAN single point with independent-particle optics (18 atoms, 96 k-points, 1 k-point for the optics, 53 empty bands): 15 s on 4 vCPUs (AMD EPYC).", "Together these used 11 vCPU-minutes."]}}